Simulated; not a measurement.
{"formula": "BaLaAuS3", "space_group": "Cmcm", "property": "band gap under pressure", "method": {"name": "r²SCAN+rVV10, from cells of slightly less and more volume with the shape and atoms relaxed, at 0 K", "program": "dft", "known_error": "In our tests of r²SCAN on nine mostly stiff crystals without moments, the gap's dE/d ln V was on average 1.0 eV from the measured one and its dE/dP 7 meV per GPa, though a soft crystal's error per GPa can be many times that."}, "notes": ["The slopes leave out spin–orbit coupling, which can change them.", "The remaining notes are on the crystal's structure and ground state.", "The gap in r²SCAN+rVV10 is typically 20 to 30% too narrow, by our tests."], "caution": "Some of these results are doubtful; see the notes after them.", "values": {"gap_slope_with_pressure_meV_per_GPa": -15.0, "gap_slope_with_log_volume_eV": 0.82, "least_direct_gap_slope_with_log_volume_eV": -1.27, "hydrostatic_bulk_modulus_GPa": 54.5}, "structure": {"cell": {"a": 4.206, "b": 13.653, "c": 10.687}, "sites": [["Ba", "4c", 0, 0.2531, 0.25], ["La", "4a", 0, 0, 0], ["Au", "4c", 0, 0.5342, 0.25], ["S", "4c", 0, 0.9215, 0.25], ["S", "8f", 0, 0.3591, 0.5608]], "relaxed_in": "r²SCAN+rVV10", "starting_structure": "a calculated one, made by putting other elements into a structure from the Materials Project or the Crystallography Open Database and relaxing it with the learned potential PET-OMat"}, "ground_state": {"method": "r²SCAN+rVV10", "program": "dft", "energy_above_hull_meV_per_atom": 27, "band_gap_eV": 2.04, "band_gap_with_spin_orbit_eV": 2.01, "magnetic_order": "none"}, "notes_on_the_results": {"notes": ["With 2% less and more volume (steps of 0.02 in ln V), and the shape and atoms relaxed, the pressure changes by +1.14 and −1.04 GPa, which is a bulk modulus of 54.5 GPa. Each 1% of volume changes a by 0.25%, b by 0.43% and c by 0.33%.", "The r²SCAN+rVV10 gap changes by −17 meV when squeezed and by +15 meV when stretched, so dE/d ln V is 0.82 eV and dE/dP is −15.0 meV per GPa.", "The least direct gap changes by +25 meV when squeezed and by −26 meV when stretched, so its dE/d ln V is −1.27 eV and its dE/dP is 23.3 meV per GPa.", "A slope of under 1 eV in the volume is within the method's error, so even its sign is unsure."]}, "run_times": {"this_property": ["r²SCAN+rVV10 relaxation in a fixed cell, 6 runs (12 atoms, 144 k-points): from 9 s (1 step) to 21 s (4 steps) on 16 vCPUs (AMD EPYC), summing to 96 s.", "r²SCAN+rVV10 single point with band energies, 2 runs (12 atoms, 48 k-points, bands at 31 k-points): 18 to 20 s each on 4 vCPUs (AMD EPYC).", "r²SCAN+rVV10 single point with band energies (12 atoms, 48 k-points, bands at 54 k-points): 9 s on 16 vCPUs (AMD EPYC).", "Together these used 31 vCPU-minutes."]}}